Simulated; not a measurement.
{"formula": "Ca5P4", "space_group": "Cmce", "property": "electric field gradients and quadrupole couplings", "method": {"name": "r²SCAN", "program": "dft", "known_error": "In our tests on 74 crystals, 83 quadrupole couplings of various elements lay typically 10% from the measured ones, and within 25% four times in five, though small ones can be far off."}, "notes": ["The gradients are for atoms at rest. Vzz is the tensor's principal value of largest size. A coupling is the size of eQVzz/h, for the isotope's tabulated quadrupole moment Q (Stone, IAEA, INDC(NDS)-0833, 2021). A site's number counts its element's sites in the structure's order."], "caution": "Some of these results are doubtful; see the notes after them.", "values": {"sites": {"Ca1": {"Vzz_1e21_V_per_m2": -3.01, "asymmetry": 0.07, "Vzz_axis": "along a (towards a neighbouring P)", "isotope": "43Ca", "quadrupole_coupling_size_MHz": 2.97, "highest_NQR_line_MHz": 0.637}, "Ca2": {"Vzz_1e21_V_per_m2": -3.45, "asymmetry": 0.31, "Vzz_axis": "at 21° to its shortest bond (to P)", "isotope": "43Ca", "quadrupole_coupling_size_MHz": 3.4, "highest_NQR_line_MHz": 0.722}, "P1": {"Vzz_1e21_V_per_m2": -0.6, "asymmetry": 0.84}, "P2": {"Vzz_1e21_V_per_m2": 12.2, "asymmetry": 0.02}}}, "structure": {"cell": {"a": 14.906, "b": 7.499, "c": 7.532}, "sites": [["Ca", "4a", 0, 0, 0], ["Ca", "16g", 0.147, 0.1688, 0.3364], ["P", "8d", 0.1962, 0, 0], ["P", "8f", 0, 0.1076, 0.6073]], "relaxed_in": "r²SCAN", "starting_structure": "a guess, made by putting other elements into another crystal's structure, and relaxing or resizing it with learned potentials"}, "ground_state": {"method": "r²SCAN", "program": "dft", "energy_above_hull_meV_per_atom": 0, "magnetic_order": "none"}, "notes_on_the_results": {"notes": ["Where the asymmetry is near 1, Vzz's sign and axis say little.", "The remaining notes are on the crystal's structure and ground state.", "The crystal's relaxation began in space group Pnma with 36 atoms in the primitive cell, and ended within 0.03 Å of the higher symmetry of space group Cmce.", "At its size, the gap in r²SCAN is typically 20 to 40% too narrow, by our tests, and can be under half the real one."]}, "run_times": {"this_property": ["r²SCAN single point with electric field gradients (18 atoms, 90 k-points): 24 s on 4 vCPUs (Intel Xeon)."]}}